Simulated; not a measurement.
{"formula": "YCoSn3", "space_group": "I4mm", "property": "Mössbauer parameters", "of": {"nucleus": "119Sn"}, "method": {"name": "r²SCAN", "program": "dft", "known_error": "In our tests its isomer shifts missed 27 measured ones by 0.12 mm/s on average, and its splittings were typically a quarter off, and too large for tin(II)."}, "notes": ["The parameters are for atoms at rest. Velocities are for the γ ray of 23.87 keV. The splitting has the sign of eQVzz, for the excited level's tabulated quadrupole moment Q of −132 mb (Stone, IAEA, INDC(NDS)-0833, 2021). A site's number counts its element's sites in the structure's order.", "The isomer shift is against CaSnO₃ or SnO₂, from the density at the nucleus by a straight line that is fitted to the measured shifts of 27 sites. How well it ranks similar crystals hasn't been tested.", "Spin–orbit coupling is left out, which can move the gradients at and beside Sn. In our tests it moved some heavy elements' by next to nothing, and Bi's in Bi₂Se₃ by over half.", "Where the asymmetry is near 1, the signs and Vzz's axis say little.", "The remaining notes are on the crystal's structure and ground state.", "r²SCAN puts the magnetic metals Cr, Fe and Co too low in energy beside many of their compounds, so one that has been made can seem unstable, most of all where that element is among its competing phases. r²SCAN puts grey tin, the reference for Sn, about 0.1 eV per atom too far below white tin, the metal (against the real difference in Mehl et al., arXiv:2010.07168). So a metal's formation energy can be about 0.1 eV too high for each Sn atom, as our fit to measured intermetallics also finds, with a wide scatter. That changes its energy above the hull only where elemental Sn is a competing phase."], "values": {"sites": {"Sn1": {"isomer_shift_mm_per_s": 2.04, "quadrupole_splitting_mm_per_s": 0.96, "Vzz_1e21_V_per_m2": -11.6, "asymmetry": 0, "Vzz_axis": "along c (towards a neighbouring Co)"}, "Sn2": {"isomer_shift_mm_per_s": 2.08, "quadrupole_splitting_mm_per_s": -2.22, "Vzz_1e21_V_per_m2": 23.8, "asymmetry": 0.89, "Vzz_axis": "at right angles to c"}}, "mean_isomer_shift_mm_per_s": 2.07}, "structure": {"cell": {"a": 4.636, "c": 10.646}, "sites": [["Y", "2a", 0, 0, 0], ["Co", "2a", 0, 0, 0.3112], ["Sn", "2a", 0, 0, 0.5368], ["Sn", "4b", 0, 0.5, 0.2317]], "relaxed_in": "r²SCAN", "starting_structure": "a guess, made by putting other elements into a known structure and scaling its cell"}, "ground_state": {"method": "r²SCAN", "program": "dft", "energy_above_hull_meV_per_atom": 133, "magnetic_order": "none"}, "notes_on_the_results": {"notes": ["By Löwdin's projections, Sn1's valence shell holds 1.44 s and 2.90 p electrons, of which the p orbital along the axis of Vzz holds 0.98 electrons, and the two across it 0.96 each on average; Sn2's valence shell holds 1.46 s and 2.70 p electrons, of which the p orbital along the axis of Vzz holds 0.74 electrons, and the two across it 0.98 each on average. These counts move charge from anions to cations, so they compare only between sites with like neighbours, and to about 0.03 electron. In our tests such counts followed large changes of a gradient, but not always those of about 10%. In a few test crystals an s electron was worth about +3.6 mm/s of shift, and a p electron −0.4."]}, "run_times": {"this_property": ["r²SCAN single point with electric field gradients (5 atoms, 3,888 k-points): 16 s on 16 vCPUs (AMD EPYC).", "r²SCAN single point with electric field gradients (5 atoms, 1,600 k-points): 23 s on 4 vCPUs (AMD EPYC).", "r²SCAN single point (5 atoms, 864 k-points): 23 s on 4 vCPUs (AMD EPYC).", "Together these used 7.3 vCPU-minutes."]}}